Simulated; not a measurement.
{"formula": "LaTiN2", "space_group": "P4/nmm", "property": "electric field gradients and quadrupole couplings", "method": {"name": "r²SCAN", "program": "dft", "known_error": "In our tests on 74 crystals, 83 quadrupole couplings of various elements lay typically 10% from the measured ones, and within 25% four times in five, though small ones can be far off."}, "notes": ["The gradients are for atoms at rest. Vzz is the tensor's principal value of largest size. A coupling is the size of eQVzz/h, for the isotope's tabulated quadrupole moment Q (Stone, IAEA, INDC(NDS)-0833, 2021). A site's number counts its element's sites in the structure's order."], "caution": "Some of these results are doubtful; see the notes after them.", "values": {"sites": {"La": {"Vzz_1e21_V_per_m2": 11.1, "asymmetry": 0.0, "isotope": "139La", "quadrupole_coupling_size_MHz": 55.4, "highest_NQR_line_MHz": 11.9}, "Ti": {"Vzz_1e21_V_per_m2": 1.86, "asymmetry": 0.0, "isotope": "49Ti", "quadrupole_coupling_size_MHz": 11.1, "highest_NQR_line_MHz": 2.38}, "N1": {"Vzz_1e21_V_per_m2": 1.63, "asymmetry": 0.0, "Vzz_axis": "along c", "isotope": "14N", "quadrupole_coupling_size_MHz": 0.803, "highest_NQR_line_MHz": 0.603}, "N2": {"Vzz_1e21_V_per_m2": -1.73, "asymmetry": 0.0, "Vzz_axis": "along c (towards a neighbouring Ti)", "isotope": "14N", "quadrupole_coupling_size_MHz": 0.856, "highest_NQR_line_MHz": 0.642}}}, "structure": {"origin_choice": 2, "cell": {"a": 3.839, "c": 7.793}, "sites": [["La", "2c", 0.25, 0.25, 0.3472], ["Ti", "2c", 0.25, 0.25, 0.914], ["N", "2a", 0.75, 0.25, 0], ["N", "2c", 0.25, 0.25, 0.6702]], "relaxed_in": "r²SCAN", "starting_structure": "a calculated one from the Alexandria database"}, "ground_state": {"method": "r²SCAN", "program": "dft", "energy_above_hull_meV_per_atom": 56, "magnetic_order": "none"}, "notes_on_the_results": {"notes": ["By Löwdin's projections, N1's p orbital along the axis of Vzz holds 1.43 electrons, and the two across it 1.41 each on average; N2's p orbital along the axis of Vzz holds 1.37 electrons, and the two across it 1.37 each on average. These counts move charge from anions to cations, so they compare only between sites with like neighbours, and to about 0.03 electron. In our tests an imbalance of under 0.2 electron followed the gradient poorly.", "At La and Ti, a coarser mesh of k-points may change the gradient by up to a quarter, or by 0.04 × 10²¹ V/m² where it is small."]}, "run_times": {"this_property": ["r²SCAN single point with electric field gradients (8 atoms, 3,388 k-points): 10 s on 16 vCPUs (AMD EPYC).", "r²SCAN single point with electric field gradients (8 atoms, 1,568 k-points): 38 s on 4 vCPUs (Intel Xeon).", "r²SCAN single point (8 atoms, 810 k-points): 20 s on 4 vCPUs (Intel Xeon).", "Together these used 6.5 vCPU-minutes."]}}